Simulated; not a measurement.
{"formula": "GdAg3Cl6", "space_group": "C2", "property": "relaxed structure and formation energy", "method": {"name": "r²SCAN+rVV10", "program": "dft"}, "notes": ["A learned potential took the relaxation's first steps, and DFT finished it. No distortion of lower symmetry was looked for, except any that an order of spins or orbitals brings, so the crystal may be unstable against one.", "The hull is built from a list of measured and predicted phases of these elements, in the same method. Most of those were relaxed by a learned potential and then loosely by DFT, which in a few left the potential's cell as it was.", "In our tests the cohesive energies of 22 transition metals missed by 0.4 eV per atom on average, and a compound carries its elements' errors in proportion.", "A label such as Ag1 counts that element's sites, in the structure's order.", "The formation energy is relative to fcc Ag, ferromagnetic hcp Gd and Cl₂ molecules.", "The gap of a halide in r²SCAN+rVV10 is typically 25 to 35% too narrow, by our tests.", "r²SCAN+rVV10 can choose the wrong magnetic order, or give one to a crystal that really has none."], "caution": "Some of these results are doubtful; see the notes after them.", "structure": {"cell": {"a": 6.753, "b": 11.695, "c": 6.624, "beta": 110.03}, "sites": [["Ag", "2a", 0, 0, 0], ["Ag", "2a", 0, 0.3356, 0], ["Ag", "2b", 0, 0.8364, 0.5], ["Gd", "2a", 0, 0.6649, 0], ["Cl", "4c", 0.243, 0.8288, 0.2497], ["Cl", "4c", 0.2464, 0.5039, 0.2496], ["Cl", "4c", 0.2545, 0.1678, 0.2443]], "relaxed_in": "r²SCAN+rVV10", "before_relaxation": {"source": "a calculated one, made by putting other elements into a structure from the Materials Project or the Crystallography Open Database and relaxing it with the learned potential PET-OMat", "space_group": "C2", "cell": {"a": 7.005, "b": 11.987, "c": 6.948, "beta": 109.81}, "sites": [["Ag", "2a", 0, 0, 0], ["Ag", "2a", 0, 0.3388, 0], ["Ag", "2b", 0, 0.8338, 0.5], ["Gd", "2a", 0, 0.6653, 0], ["Cl", "4c", 0.2148, 0.8281, 0.2524], ["Cl", "4c", 0.2394, 0.5031, 0.2279], ["Cl", "4c", 0.2468, 0.1754, 0.2184]]}}, "values": {"formation_energy_eV_per_atom": -1.438, "energy_above_hull_meV_per_atom": 42, "cohesive_energy_eV_per_atom": 3.6, "band_gap_eV": 2.55, "gap_is_direct": true, "least_direct_gap_eV": 2.55, "density_g_per_cm3": 4.69, "volume_Å3_per_atom": 24.57, "magnetic_order": "ferromagnetic", "kind_of_order_is_decided_in_this_method": false, "net_moment_μB_per_formula_unit": 7.0, "dimensions_of_bonding": 3, "is_polar": true, "nearest_neighbours_Å": {"Gd–Cl": 2.68, "Ag–Cl": 2.7}, "neighbours": {"Ag1, Ag2 and Ag3": "6 Cl at 2.70 to 2.78 Å [AgCl₆ octahedron]", "Gd": "6 Cl (4 at 2.68 and 2 at 2.69 Å) [GdCl₆ octahedron]", "Cl1, Cl2 and Cl3": "1 Gd at 2.68 to 2.69 Å and 3 Ag at 2.70 to 2.78 Å"}, "shortest_distances_of_other_pairs_Å": {"Ag–Ag": 3.82, "Ag–Gd": 3.85}, "lowest_mixture_of_other_formulas": [{"formula": "AgCl", "space_group": "Fm-3m", "share_of_atoms": 0.6, "formation_energy_eV_per_atom": -0.673, "structure_is_from": "the Materials Project"}, {"formula": "GdCl3", "space_group": "P6_3/m", "share_of_atoms": 0.4, "formation_energy_eV_per_atom": -2.69, "structure_is_from": "the Materials Project"}], "energy_above_that_mixture_meV_per_atom": 42}, "notes_on_the_results": {"notes": ["The lowest orders that were compared lie within 1 meV per magnetic atom of each other, so in this method the crystal would order only below about 10 K, if at all, unless other pairs of spins couple more strongly.", "Through their 6 Cl, Ag1 and Ag2 each share edges with 5 Ag and 3 Gd, and corners with 2 Ag (Ag–Cl–Ag 176 to 178°). Through its 6 Cl, Ag3 shares edges with 4 Ag and 2 Gd, and corners with 4 Ag (Ag–Cl–Ag 176 to 178°) and 2 Gd. Through its 6 Cl, Gd shares edges with 8 Ag, and corners with 2 Ag.", "Another structure of this formula, one built by analogy in space group R-3, lies 2 meV per atom below the crystal, which counts as a tie, and has nearly the same volume.", "The magnetic order is undecided, since the lowest states are too close to rank with confidence.", "The band gap is direct, at a point near k = (0.33, 0, 0.33). Both edges of the gap belong to the minority spin. The conduction bands are as low at Γ, to within 0.01 eV. Here k is in the reciprocal axes of the conventional cell."], "on_the_method": {"known_error": "On compounds with a large volume per atom in our tests, it missed measured formation enthalpies by 0.06 eV per atom and volumes by 1.7% on average. Its competing phases and elements may have used any of our builds. Put on one zero, their energies agreed within 0.13 meV per atom in nine of ten, but about one magnetic run in fifty ended in another state."}}, "run_times": {"relaxation_and_ground_state": ["r²SCAN+rVV10 single point, 4 runs (10 atoms, spin-polarised): from 21 s (36 k-points, light settings) to 44 s (32 k-points) on 4 vCPUs (Intel Xeon), summing to 2.1 min.", "r²SCAN+rVV10 single point, 8 runs (spin-polarised): from 15 s (20 atoms, 20 k-points, light settings) to 32 s (10 atoms, 192 k-points) on 16 vCPUs, summing to 2.8 min.", "r²SCAN+rVV10 relaxation, 2 runs (10 atoms, spin-polarised): 11 s (36 k-points, 2 steps) and 24 s (32 k-points, 7 steps) on 16 vCPUs (Intel Xeon).", "r²SCAN+rVV10 single point with band energies, 2 runs (10 atoms, 192 k-points, spin-polarised): 13 s (bands at 44 k-points) and 36 s (bands at 98 k-points) on 16 vCPUs.", "Together these used 76 vCPU-minutes."]}}